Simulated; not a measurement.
{"formula": "Y2O2S", "space_group": "P-3m1", "property": "point defect", "of": {"defect": "S vacancy"}, "method": {"name": "r²SCAN supercell at one k-point, searched from several starting structures in PBEsol, corrected for its size, and set against HSE06's band edges", "program": "VASP 6.6.1, with our DFT code for the band edges and the permittivity, and pydefect 0.10.1 for the correction", "known_error": "Seven anion vacancies' levels were 0.6 eV from measured ones on average; formation energies were 0.5 eV off for Schottky and Frenkel pairs, nearly all in halides, and a like calculation of neutral oxygen vacancies was 0.8 eV off."}, "notes": ["Charges from +2 to 0 were calculated, in a supercell of 60 atoms whose images lie 10.1 Å apart. There, at one mean-value k-point, away from Γ, VASP relaxed five defect structures with PBEsol, and then, with r²SCAN, the best at each charge that the defect held. A relaxation stops, often at its first step in the second functional, once it is predicted to gain under 4 meV more in the first or 8 meV in the second, and that gain is counted. One that runs out of steps may have up to 50 meV left. The size correction (after Kumagai and Oba) uses a static permittivity of 13.1 to 13.6 by axis.", "The remaining notes are on the crystal's structure and ground state.", "The gap in r²SCAN is typically 20 to 30% too narrow, by our tests."], "caution": "Some of these results are doubtful; see the notes after them.", "values": {"host_band_gap_eV": 4.14, "stable_charges": [2, 1, 0], "further_charges_may_be_stable": true, "transition_levels": [{"charges": "+2/+1", "above_valence_band_eV": 2.08, "below_conduction_band_eV": 2.05}, {"charges": "+1/0", "above_valence_band_eV": 2.98, "below_conduction_band_eV": 1.16}], "formation_energy_with_fermi_level_at_valence_band_top_eV": {"+2": -4.7, "+1": -2.61, "0": 0.37}, "formation_energy_with_fermi_level_in_mid_gap_eV": -0.56, "growth_for_these_energies": {"favours_the_defect": "most", "chemical_potentials_from_elements_at_0_K_eV": {"S": -4.67}, "in_equilibrium_with": ["elemental Y", "solid Y₂O₃ from the Materials Project"]}, "opposite_growth": {"chemical_potentials_from_elements_at_0_K_eV": {"S": 0.0}, "in_equilibrium_with": ["elemental S"], "adds_to_formation_energy_eV": 4.67}, "unpaired_electrons": {"+2": 0, "+1": 1, "0": 0}, "capture_of_a_carrier": {"charge_before": 1, "captures": "hole", "zero_phonon_line_eV": 2.08, "relaxation_energy_eV": 0.81, "mean_phonon_energy_meV": 38, "huang_rhys_factor": 21.6, "classical_barrier_to_nonradiative_capture_eV": 0.5, "emission_peak_if_radiative_eV": 1.27, "emission_width_at_300_K_eV": 0.52}}, "structure": {"cell": {"a": 3.792, "c": 6.6}, "sites": [["Y", "2d", "1/3", "2/3", 0.2831], ["O", "2d", "1/3", "2/3", 0.6292], ["S", "1a", 0, 0, 0]], "relaxed_in": "r²SCAN", "starting_structure": "a calculated one from the Materials Project"}, "ground_state": {"method": "r²SCAN", "program": "our DFT code", "energy_above_hull_meV_per_atom": 0, "magnetic_order": "none"}, "notes_on_the_results": {"notes": ["Aligned by the mean electrostatic potential, HSE06's valence-band top lies 0.45 eV below r²SCAN's, and its conduction-band bottom 0.27 eV above r²SCAN's, whose gap is 3.42 eV with the supercell's settings. Unless it is said below, a deep level stays put while those edges move, so its depth changes by that edge's shift.", "At a charge of +2, its 6 nearest Y (at first 2.88 Å away) move about 0.15 Å outwards, and its 6 nearest O (at first 3.28 Å away) move about 0.1 Å inwards. At a charge of +1, with one unpaired electron and 71% of the atoms' spin on six Y, its 6 nearest Y (at first 2.88 Å away) move about 0.05 Å outwards, and its 6 nearest O (at first 3.28 Å away) move about 0.05 Å inwards. At a charge of 0, its 6 nearest Y (at first 2.88 Å away) move by under 0.05 Å on average, and its 6 nearest O (at first 3.28 Å away) move by under 0.05 Å on average.", "At a charge of +1 the defect can capture a hole from the valence-band top, which frees 2.08 eV. The atoms then move, by 2.9 amu^½ Å in mass-weighted distance, and give 0.81 eV to phonons, so the emission peaks at 1.27 eV. Of that relaxation, 0.29 eV is the correction for the cell's size, mostly for the ions' polarisation beyond it. The motion and its forces are only those within the cell. By the forces that set off that motion, the phonons' mean energy is 38 meV, and so the Huang–Rhys factor is 22. That makes the band 0.41 eV wide at half its height in the cold, and 0.52 eV at 300 K. The two states' parabolas cross 0.50 eV up, which is the classical barrier to capture without light. Any error in HSE06's gap passes into these energies. Stiff modes rule the phonons' mean energy, so the Huang–Rhys factor is a lower bound. In our tests in GaN, this method's emission peaks were 0.15 to 0.9 eV too low.", "No run was made at a negative charge, since the search stops where PBEsol shows no level of the defect's own for more electrons, so such a state isn't ruled out.", "O₂ is taken as no richer than at 1000 K and 1 bar, and all else is at 0 K. With the Fermi level less than 2.61 eV above the valence-band top its energy is below zero, so it would form until it had pushed the Fermi level back.", "HSE06 often makes so wide a gap too narrow, by a few tenths of an eV or, in the widest, by over 2 eV, so levels may lie further from one edge or both than is given, and one just inside the true gap may be missed. The edges' error also passes into the formation energies of charged states, and of those with a shallow or localised carrier."]}, "run_times": {"this_property": ["Our DFT code, r²SCAN single point (5 atoms, 144 k-points): 5 s on 4 vCPUs (Intel Xeon).", "Our DFT code, HSE06 single point with band energies (5 atoms, 75 k-points, bands at 3 k-points): 10 s on 16 vCPUs (AMD EPYC).", "Our DFT code, r²SCAN single point with band energies (5 atoms, 288 k-points, bands at 4 k-points): 6 s on 4 vCPUs (AMD EPYC).", "Our DFT code, r²SCAN DFPT Γ-point phonons, permittivity and Born charges with their ground state (5 atoms, 144 k-points, further k-points of its own for the field's response): 19 s on 4 vCPUs (AMD EPYC).", "pydefect, finite-size charge corrections, 7 runs: 2 s each on 4 vCPUs, summing to 14 s.", "Its runs, timed or not, include those on the perfect crystal, and any on an element, but not those behind its hull of competing phases."]}}